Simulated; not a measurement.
{"formula": "CaCo2Ga9", "space_group": "P6/mmm", "property": "electric field gradients and quadrupole couplings", "method": {"name": "r²SCAN", "program": "dft", "known_error": "In our tests on 74 crystals, 83 quadrupole couplings of various elements lay typically 10% from the measured ones, and within 25% four times in five, though small ones can be far off."}, "notes": ["The gradients are for atoms at rest. Vzz is the tensor's principal value of largest size. A coupling is the size of eQVzz/h, for the isotope's tabulated quadrupole moment Q (Stone, IAEA, INDC(NDS)-0833, 2021). A site's number counts its element's sites in the structure's order.", "The remaining notes are on the crystal's structure and ground state.", "r²SCAN puts the magnetic metals Cr, Fe and Co too low in energy beside many of their compounds, so one that has been made can seem unstable, most of all where that element is among its competing phases."], "caution": "Some of these results are doubtful; see the notes after them.", "values": {"sites": {"Ca": {"Vzz_1e21_V_per_m2": -0.72, "asymmetry": 0.0, "isotope": "43Ca", "quadrupole_coupling_size_MHz": 0.711, "highest_NQR_line_MHz": 0.152}, "Co": {"Vzz_1e21_V_per_m2": -1.92, "asymmetry": 0.0, "isotope": "59Co", "quadrupole_coupling_size_MHz": 19.5, "highest_NQR_line_MHz": 4.17}, "Ga1": {"Vzz_1e21_V_per_m2": -17.4, "asymmetry": 0.34, "Vzz_axis": "at right angles to c (towards a neighbouring Co)", "isotope": "69Ga", "quadrupole_coupling_size_MHz": 72.0, "highest_NQR_line_MHz": 36.7}, "Ga2": {"Vzz_1e21_V_per_m2": 2.44, "asymmetry": 0.43, "Vzz_axis": "at right angles to c", "isotope": "69Ga", "quadrupole_coupling_size_MHz": 10.1, "highest_NQR_line_MHz": 5.19}}}, "structure": {"cell": {"a": 7.806, "c": 3.8}, "sites": [["Ca", "1a", 0, 0, 0], ["Co", "2c", "1/3", "2/3", 0], ["Ga", "3f", 0.5, 0, 0], ["Ga", "6m", 0.2071, 0.4142, 0.5]], "relaxed_in": "r²SCAN", "starting_structure": "a calculated one from the Alexandria database"}, "ground_state": {"method": "r²SCAN", "program": "dft", "energy_above_hull_meV_per_atom": 14, "magnetic_order": "none"}, "notes_on_the_results": {"notes": ["By Löwdin's projections, Ga1's p orbital along the axis of Vzz holds 0.87 electrons, and the two across it 0.62 each on average; Ga2's p orbital along the axis of Vzz holds 0.67 electrons, and the two across it 0.75 each on average. These counts move charge from anions to cations, so they compare only between sites with like neighbours, and to about 0.03 electron. In our tests such counts followed large changes of a gradient, but not always those of about 10%.", "At Ca and Co, a coarser mesh of k-points may change the gradient by up to a quarter, or by 0.04 × 10²¹ V/m² where it is small."]}, "run_times": {"this_property": ["r²SCAN single point with electric field gradients (12 atoms, 1,088 k-points): 11 s on 16 vCPUs (AMD EPYC).", "r²SCAN single point with electric field gradients (12 atoms, 637 k-points): 22 s on 4 vCPUs (AMD EPYC).", "r²SCAN single point (12 atoms, 637 k-points): 30 s on 4 vCPUs (AMD EPYC).", "Together these used 6.4 vCPU-minutes."]}}